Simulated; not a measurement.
{"formula": "SrTc2F11", "space_group": "I4/mcm", "property": "orbital make-up of the electronic states", "method": {"name": "r²SCAN, with Löwdin's projections of the states", "program": "our DFT code", "known_error": "In our tests on 61 crystals, our DFT code and VASP agreed within 0.05 eV on a centre and 1 point on a share nine times in ten, but another choice of orbitals often changes a share by 10 to 60% of itself, and typically moves a centre by 0.1 eV, or by 0.3 for an early metal's d and 0.7 for a metal's p."}, "notes": ["Our DFT code projects the states on free atoms' orbitals, made orthogonal by Löwdin's method, and our own script averages over energy, so counts and shares are approximate.", "A shell's centre is the mean energy of the middle 80% of its filled states, over all its element's atoms, and its marks are the means around their 10% and 90% points. Its count includes its share of the bonds, so a formally empty shell has one too.", "What a shell has below the lowest energy that is counted, as in the 2s bands of N, O and F, is left out, so its count can be short.", "Energies are from the valence-band top, and states are counted down to −12 eV. A shell may have gaps between its marks, so its centre is a mean and needn't be a level. Weight in a distant band can pull a mark far out, and the centre too.", "The shares of the highest filled and the lowest empty state are means over any states that are degenerate with them. Those within 0.3 eV can differ, since a flatter band nearby can outweigh that state.", "The rest of the states lies in shells that aren't named, such as most elements' outer s, or in no orbital, as between the atoms. Most metals' empty p shells aren't projected on, so their neighbours' counts and shares take in part of that weight.", "The empty d shell of Sr is projected on for the shares, and not for the counts.", "The d shell of Sr is wide enough to take in part of the neighbours' states, so its weight in the filled states can be too high.", "The remaining notes are on the crystal's structure and ground state.", "r²SCAN can choose the wrong magnetic order, or give one to a crystal that really has none."], "caution": "The crystal's structure or ground state is in some doubt; see the notes after the results.", "structure": {"cell": {"a": 8.973, "c": 10.783}, "sites": [["Sr", "4a", 0, 0, 0.25], ["Tc", "8h", 0.1587, 0.6587, 0], ["F", "4d", 0, 0.5, 0], ["F", "8h", 0.3019, 0.8019, 0], ["F", "32m", 0.0552, 0.232, 0.3747]], "relaxed_in": "r²SCAN", "starting_structure": "a calculated one from the Alexandria database"}, "values": {"filled_shells": {"Tc 4d": {"electrons_per_atom": 4.4, "centre_eV": -3.98, "lower_mark_eV": -6.8, "upper_mark_eV": -0.1}, "F 2p": {"electrons_per_atom": 5.5, "centre_eV": -4.17, "lower_mark_eV": -6.2, "upper_mark_eV": -2.8}}, "shares_within_0.3_eV_of_the_valence_band_top_percent": {"Tc 4d": 61, "F 2p": 37, "Sr 4d": 1, "the rest": 1}, "shares_within_0.3_eV_of_the_conduction_band_bottom_percent": {"Tc 4d": 61, "F 2p": 37, "the rest": 2}, "shares_of_the_highest_filled_state_percent": {"Tc 4d": 60, "F 2p": 38, "the rest": 1}, "shares_of_the_lowest_empty_state_percent": {"Tc 4d": 62, "F 2p": 36, "the rest": 2}}, "ground_state": {"method": "r²SCAN", "program": "our DFT code", "energy_above_hull_meV_per_atom": 0, "magnetic_order": "antiferromagnetic", "kind_of_order_is_decided_in_this_method": false}, "notes_on_the_results": {"notes": ["The remaining notes are on the crystal's structure and ground state.", "In its magnetic order, a distortion shifts atoms by up to 0.01 Å, which is averaged out in the structure that is given.", "Without a U, the gap in r²SCAN of a compound with moments on an open d shell can be several times too narrow."]}, "run_times": {"this_property": ["Our DFT code, r²SCAN single point with density of states, 2 runs (56 atoms, 48 k-points, 245-point k-mesh for the density of states, spin-polarised): 1.9 to 6.2 min each on 16 vCPUs.", "Of these, the runs added for the analysis of the shells (methods run: r²SCAN) used 31 vCPU-minutes.", "Of these, the runs added for the analysis of the band edges (methods run: r²SCAN) used 99 vCPU-minutes.", "A calculation may also rest on runs that weren't added for it."]}}